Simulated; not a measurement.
{"formula": "Ra2Ce2O5", "space_group": "Pbam", "property": "magnetic ground state among collinear orders", "method": {"name": "r²SCAN+U (U = 1 eV on Ce)", "program": "dft", "known_error": "On oxides and halides of Ce and uranium we have tested it on only two measured magnets, which are too few to give its error."}, "notes": ["The moments are spins alone, and a site's is that within a sphere whose radius is about 0.4 of its atom's shortest bond.", "The values with spin–orbit coupling rest on a further run, with no atom moved and the spins started along c. All the others leave it out. A small change in Ce's spin doesn't show that the coupling matters little.", "Nearly all the compounds of Ra from which the hull is built are copies of like elements' compounds, so a missing competing phase is likelier than usual.", "In our tests on UO₂, CeO₂ and CeF₃, the gap in r²SCAN+U was about 1 to 3 eV too narrow (against the measured gaps in Chen and Kaltsoyannis, J. Phys. Chem. C 126, 11426, 2022; Lukens et al., Chemical Science, 2023; and Itoh et al., Journal of Luminescence, 2009)."], "caution": "Some of these results are doubtful; see the notes after them.", "structure": {"cell": {"a": 6.399, "b": 12.852, "c": 4.481}, "sites": [["Ra", "4g", 0.246, 0.11, 0], ["Ce", "4h", 0.2496, 0.3632, 0.5], ["O", "2b", 0, 0, 0.5], ["O", "4g", 0.1828, 0.4021, 0], ["O", "4h", 0.0856, 0.7104, 0.5]], "relaxed_in": "r²SCAN+U (U = 1 eV on Ce)", "starting_structure": "a guess, made by putting other elements into another crystal's structure, with its cell estimated from like compounds, by learned potentials and a fit to DFT's volumes"}, "values": {"magnetic_order": "antiferromagnetic", "kind_of_order_is_decided_in_this_method": true, "net_moment_μB_per_formula_unit": 0.0, "site_moments_μB": {"Ce": [0.79, -0.79]}, "with_spin_orbit": {"sizes_of_spin_moments_μB": {"Ce": 0.78}}, "without_it_on_the_same_k_points": {"sizes_of_spin_moments_μB": {"Ce": 0.79}}, "list_of_orders": [{"order": "the ground state's order (spins opposed in all of the Ce–Ce pairs at 4.33 Å, none at 4.48 Å, all of the other Ce–Ce pairs at 4.75 Å and all of the bridged Ce–Ce pairs at 4.76 Å)", "energy_meV_per_magnetic_atom": -6.3}, {"order": "spins opposed in none of the Ce–Ce pairs at 4.33 Å, none at 4.48 Å, all of the other Ce–Ce pairs at 4.75 Å and all of the bridged Ce–Ce pairs at 4.76 Å", "energy_meV_per_magnetic_atom": -6.2}, {"order": "spins opposed in all of the Ce–Ce pairs at 4.33 Å, all at 4.48 Å, all of the other Ce–Ce pairs at 4.75 Å and all of the bridged Ce–Ce pairs at 4.76 Å", "energy_meV_per_magnetic_atom": -6.1}, {"order": "parallel spins", "energy_meV_per_magnetic_atom": 0}]}, "ground_state": {"method": "r²SCAN+U", "program": "dft", "energy_above_hull_meV_per_atom": 44}, "notes_on_the_results": {"notes": ["By their coarse meshes of k-points, the list's energies can be several meV off.", "Spins are opposed in all of the Ce–Ce pairs at 4.32 Å and in none at 4.48 Å. The spins form alternating (100) layers, 3.2 Å apart. The pairs that O bridges at over 140° are Ce–O–Ce at 4.32 Å (142°) and 4.76 Å (180°), all opposed; and Ce–O–Ce at 4.48 Å (147°), all parallel.", "This is the lowest state found from 14 collinear starts. The list's distances and energies, per Ce, are from rougher runs with fewer k-points, on the structure relaxed from parallel spins. With the two compared states relaxed and with the full k-points, this state lies 6.3 meV per Ce below parallel spins. The list leaves out further states, from −5.7 up.", "The electrons with a U may settle in several states, and this is the lowest that a search found in this cell. The orbitals with a U have less symmetry than the starting structure, and the atoms were free to follow. The moment on Ce is the spin alone, without the orbital moment, which opposes the spin and is usually larger."]}}